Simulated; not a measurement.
{"formula": "Ti3VSb2(PO4)6", "space_group": "R3", "property": "relaxed structure and formation energy", "method": {"name": "r²SCAN+U (U = 1.4 eV on Ti and 1 eV on V)", "program": "dft", "known_error": "On oxides and halides with a U in our tests, it missed measured formation enthalpies by 0.03 eV per atom and volumes by 1% on average. Its competing phases and elements may have used any of our builds. Put on one zero, their energies agreed within 0.13 meV per atom in nine of ten, but about one magnetic run in fifty ended in another state."}, "notes": ["The values with spin–orbit coupling rest on a further run, with no atom moved and the spins started along c. All the others leave it out.", "The hull is built from a list of measured and predicted phases of these elements, in the same method. Most of those were relaxed by a learned potential and then loosely by DFT, which in a few left the potential's cell as it was.", "The energies of the metals with a U, and of O₂, F₂ and Cl₂, each have a shift that is fitted to measured formation enthalpies.", "A label such as Ti1 counts that element's sites, in the structure's order.", "The formation energy is relative to Ti's fitted energy, V's fitted energy, rhombohedral Sb, black P (measured enthalpies usually start from red P or else from white P, which lies higher) and O₂'s fitted energy.", "In our tests on oxides, the gap in r²SCAN with a U missed measured ones by 0.5 eV on average, and was about as often too wide as too narrow.", "r²SCAN+U can choose the wrong magnetic order, or give one to a crystal that really has none."], "caution": "Some of these results are doubtful; see the notes after them.", "values": {"formation_energy_eV_per_atom": -2.512, "energy_above_hull_meV_per_atom": 83, "band_gap_eV": 0.34, "gap_is_direct": false, "least_direct_gap_eV": 0.35, "density_g_per_cm3": 3.47, "volume_Å3_per_atom": 13.4, "magnetic_order": "ferrimagnetic", "kind_of_order_is_decided_in_this_method": false, "net_moment_μB_per_formula_unit": 1.0, "formation_energy_with_spin_orbit_eV_per_atom": -2.509, "band_gap_with_spin_orbit_eV": 0.32, "dimensions_of_bonding": 3, "is_polar": true, "nearest_neighbours_Å": {"P–O": 1.5, "Ti–O": 1.92, "Sb–O": 2.06, "V–O": 2.14}, "neighbours": {"Ti1": "6 O (3 at 1.95 and 3 at 2.13 Å) [TiO₆ octahedron, angles 75 to 102°]", "Ti2": "6 O at 1.95 Å [TiO₆ octahedron, angles 86 to 93°]", "Ti3": "6 O (3 at 1.92 and 3 at 2.20 Å) [TiO₆ octahedron, uneven bonds, angles 72 to 104°]", "V": "6 O (3 at 2.14 and 3 at 2.15 Å) [VO₆ octahedron, angles 80 to 96°]", "Sb1": "3 O at 2.06 Å [distorted SbO₃ trigonal pyramid]", "Sb2": "6 O (3 at 2.16 and 3 at 2.61 Å) [distorted SbO₃ trigonal pyramid]", "P1 and P2": "4 O at 1.50 to 1.60 Å", "O1, O2, O3 and O6": "1 P at 1.52 to 1.54 Å and 1 Ti at 1.92 to 1.95 Å (P–O–Ti 145 to 158°)", "O4": "1 P at 1.51 Å, 1 V at 2.15 Å (P–O–V 135°) and 1 Sb at 2.61 Å", "O5": "1 P at 1.50 Å and 1 V at 2.14 Å (P–O–V 149°)", "O7 and O8": "1 P at 1.59 to 1.60 Å, 1 Sb at 2.06 to 2.16 Å and 1 Ti at 2.13 to 2.20 Å"}, "shortest_distances_of_other_pairs_Å": {"Ti–Sb": 3.02, "V–Sb": 3.5}, "lowest_mixture_of_other_formulas": [{"formula": "Ti2O(PO4)2", "space_group": "C2/m", "share_of_atoms": 0.361, "formation_energy_eV_per_atom": -2.893, "structure_is_by_analogy": true}, {"formula": "TiP2O7", "space_group": "P2_1/c", "share_of_atoms": 0.278, "formation_energy_eV_per_atom": -2.761, "structure_is_by_analogy": true}, {"formula": "SbPO4", "space_group": "P2_1/m", "share_of_atoms": 0.167, "formation_energy_eV_per_atom": -2.124, "structure_is_from": "the Materials Project"}, {"formula": "VPO4", "space_group": "Cmcm", "share_of_atoms": 0.167, "formation_energy_eV_per_atom": -2.574, "structure_is_from": "the Materials Project"}, {"formula": "Sb", "share_of_atoms": 0.028}], "energy_above_that_mixture_meV_per_atom": 83}, "structure": {"cell": {"a": 8.669, "c": 22.238}, "sites": [["Ti", "3a", 0, 0, 0], ["Ti", "3a", 0, 0, 0.2015], ["Ti", "3a", 0, 0, 0.5045], ["V", "3a", 0, 0, 0.7039], ["Sb", "3a", 0, 0, 0.3686], ["Sb", "3a", 0, 0, 0.8612], ["P", "9b", 0.0015, 0.7122, 0.0976], ["P", "9b", 0.0373, 0.3683, 0.2639], ["O", "9b", 0.019, 0.2097, 0.5404], ["O", "9b", 0.0208, 0.8088, 0.0387], ["O", "9b", 0.019, 0.8241, 0.1526], ["O", "9b", 0.0305, 0.8321, 0.7684], ["O", "9b", 0.1366, 0.442, 0.3215], ["O", "9b", 0.1589, 0.4864, 0.9219], ["O", "9b", 0.1703, 0.6839, 0.0987], ["O", "9b", 0.1756, 0.4837, 0.5983]], "relaxed_in": "r²SCAN+U (U = 1.4 eV on Ti and 1 eV on V)", "before_relaxation": {"source": "a calculated one from the Alexandria database", "space_group": "R3", "cell": {"a": 8.745, "c": 22.124}, "sites": [["Ti", "3a", 0, 0, 0], ["Ti", "3a", 0, 0, 0.2047], ["Ti", "3a", 0, 0, 0.5053], ["V", "3a", 0, 0, 0.7069], ["Sb", "3a", 0, 0, 0.3621], ["Sb", "3a", 0, 0, 0.8549], ["P", "9b", 0.0044, 0.714, 0.1015], ["P", "9b", 0.0383, 0.3709, 0.2684], ["O", "9b", 0.0108, 0.1992, 0.5441], ["O", "9b", 0.0106, 0.8099, 0.0426], ["O", "9b", 0.0182, 0.8207, 0.1579], ["O", "9b", 0.024, 0.828, 0.7734], ["O", "9b", 0.1349, 0.4482, 0.3266], ["O", "9b", 0.1561, 0.4882, 0.9296], ["O", "9b", 0.174, 0.6902, 0.0997], ["O", "9b", 0.1763, 0.4809, 0.5995]]}}, "notes_on_the_results": {"notes": ["DFT reaches this structure both by itself and after a learned potential has taken the relaxation's first steps. No distortion of lower symmetry was looked for, except any that an order of spins or orbitals brings, so the crystal may be unstable against one.", "The lowest orders that were compared lie within 1 meV per magnetic atom of each other, so in this method the crystal would order only below about 10 K, if at all, unless other pairs of spins couple more strongly.", "Through their 6 O, Ti1 and Ti3 each share a face with 1 Sb, and corners with 6 P. Through its 6 O, Ti2 shares corners with 6 P. Through its 6 O, V shares a face with 1 Sb, and corners with 6 P. Through its 3 O, Sb1 shares a face with 1 Ti, and corners with 3 P. Through its 6 O, Sb2 shares faces with 1 Ti and 1 V, and corners with 6 P. Through its 4 O, P1 shares corners with 3 Ti, 1 V and 2 Sb. Through its 4 O, P2 shares corners with 3 Ti, 1 V and 1 Sb.", "No other structure of this formula was found to lie lower.", "The magnetic order is undecided, since the lowest states are too close to rank with confidence.", "Occupations of the d shells' natural orbitals, out of 1 for each spin, with U = 1.4 eV on Ti and 1 eV on V: Ti1, majority 0.98, 0.20 × 2, 0.11 × 2 and minority 0.19 × 2, 0.09 × 2, 0.06; Ti2, majority 0.26 × 2, 0.18 × 2, 0.16 and minority 0.26 × 2, 0.16 × 3; Ti3, majority 0.98, 0.20 × 2, 0.11 × 2 and minority 0.19 × 2, 0.10 × 2, 0.07; V, majority 0.98, 0.95 × 2, 0.12 × 2 and minority 0.11 × 2, 0.03 × 3.", "The electrons with a U may settle in several states, and this is the lowest that a search found in this cell.", "The band gap is indirect, from a point near k = (0, 0.01, 1.39) to the zone-boundary point k = (0.5, 0, 0.5). Both edges of the gap belong to the majority spin. The least direct gap within one spin lies at the zone-boundary point k = (0.5, 0, 0.5). Here k is in the reciprocal axes of the conventional cell.", "Spin–orbit coupling changes the gap by at most a third, and on average narrows the direct gaps by under a third of the least one, so the bands are taken not to be inverted by it."]}, "run_times": {"relaxation_and_ground_state": ["The learned potential PET-OMat, first guess at the structure, which DFT may not use (36 atoms): 16 s on 4 vCPUs (AMD EPYC).", "r²SCAN+U single point, 2 runs (36 atoms, 25 k-points, spin-polarised): 64 s to 2.9 min each on 16 vCPUs (AMD EPYC).", "r²SCAN+U search for the lowest filling of the orbitals, 2 runs (36 atoms, 9 k-points, spin-polarised, light settings): 11 to 16 min each on 4 vCPUs (AMD EPYC).", "r²SCAN+U search for the lowest filling of the orbitals (36 atoms, 8 k-points, spin-polarised, light settings): 33 s on 16 vCPUs (AMD EPYC).", "r²SCAN+U single point, 19 runs: from 28 s (36 atoms, 3×3×3 k-mesh, spin-polarised, light settings) to 5.4 min (36 atoms, 192 k-points, spin-polarised) on 16 vCPUs (AMD EPYC), summing to 32 min.", "r²SCAN+U relaxation, 7 runs (spin-polarised): from 87 s (36 atoms, 3×3×3 k-mesh, 9 steps) to 18 min (36 atoms, 108 k-points, 14 steps) on 16 vCPUs (AMD EPYC), summing to 76 min.", "r²SCAN+U single point with band energies, 3 runs (36 atoms, spin-polarised): from 44 s (3×3×3 k-mesh, bands at 19 k-points) to 2.7 min (90 k-points, bands at 115 k-points) on 16 vCPUs (AMD EPYC), summing to 5.6 min.", "r²SCAN+U+SOC single point with band energies, 2 runs (36 atoms, 3×3×3 k-mesh): 91 s (bands at 19 k-points) and 95 s (with a search for the band edges over many further k-points) on 16 vCPUs (AMD EPYC).", "Together these used 34 vCPU-hours."]}}